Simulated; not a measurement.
{"material": "amorphous Ge₅₀Sn₁₅S₃₅", "nominal_atomic_percent": {"Ge": 50.0, "S": 35.0, "Sn": 15.0}, "how_its_cells_were_made": "A learned potential (a NEP) cooled 6 melts of about 100 atoms (starting temperature 1200 K) at 0.7 K/ps, under 0.3 GPa, and another, PET-MAD, annealed them. VASP, in r²SCAN+rVV10 without spin, then relaxed each glass's atoms and volume at 0 K. The melts were cooled under a load, which was chosen to bring six trial glasses near their measured densities. So fast a quench leaves more disorder than a real glass has, and the composition may really crystallise or unmix.", "cell": "Number 2 of 6. One cell's values scatter about the glass's.", "atoms_in_the_cell": {"Ge": 50, "S": 35, "Sn": 15}, "structure": {"method": "A learned potential's quench, last relaxed in r²SCAN+rVV10 by our DFT code.", "cubic_cell_side_angstrom": 13.351, "positions_angstrom": {"Ge": [[1.71, 2.66, 9.33], [12.99, 2.95, 6.32], [1.79, 0.38, 8.31], [6.24, 9.55, 9.75], [0.44, 0.67, 6.29], [9.61, 9.03, 4.83], [1.48, 4.13, 5.19], [12.98, 6.89, 9.35], [1.12, 0.21, 3.98], [4.57, 6.56, 4.87], [3.63, 3.37, 6.16], [11.85, 3.98, 2.51], [2.37, 5.28, 1.38], [4.91, 1.42, 2.54], [0.98, 3.85, 2.81], [3.83, 10.8, 6.63], [1.62, 9.95, 7.43], [9.01, 1.05, 2.0], [2.28, 1.8, 2.52], [5.93, 9.63, 7.26], [1.27, 11.07, 3.57], [3.15, 7.11, 11.09], [1.54, 7.51, 7.79], [7.97, 3.85, 5.13], [4.8, 10.92, 2.51], [12.12, 12.3, 6.42], [10.51, 3.06, 5.76], [3.97, 13.21, 7.37], [7.44, 6.1, 7.97], [1.19, 3.56, 11.57], [4.98, 6.38, 12.66], [3.58, 6.55, 8.71], [11.54, 8.79, 6.33], [0.49, 6.42, 0.21], [0.82, 11.61, 9.1], [7.49, 10.21, 5.45], [12.0, 6.41, 5.93], [0.01, 10.35, 5.67], [5.37, 7.23, 7.18], [1.05, 6.49, 5.59], [7.52, 11.49, 10.9], [3.1, 9.62, 11.64], [7.16, 11.19, 3.16], [0.92, 6.0, 11.23], [4.86, 9.9, 0.13], [3.65, 4.01, 8.57], [11.48, 5.58, 0.58], [10.11, 12.73, 5.01], [10.87, 1.84, 3.52], [1.38, 11.47, 11.5]], "S": [[13.04, 11.79, 12.96], [9.94, 12.68, 0.82], [4.1, 1.2, 5.54], [6.08, 7.3, 3.2], [12.42, 0.24, 2.84], [6.3, 8.25, 13.05], [7.97, 0.49, 11.07], [9.13, 7.04, 9.12], [9.63, 10.77, 11.38], [4.19, 10.68, 9.94], [0.82, 8.64, 0.37], [12.78, 2.54, 12.64], [10.65, 5.14, 11.88], [11.94, 12.0, 8.72], [3.39, 10.32, 4.31], [9.81, 7.15, 0.97], [11.25, 5.83, 3.84], [8.24, 4.36, 2.84], [10.38, 10.76, 3.57], [9.93, 1.43, 7.33], [5.32, 4.28, 4.97], [2.87, 3.56, 13.01], [5.66, 2.19, 0.32], [6.42, 11.59, 13.01], [2.32, 0.16, 11.8], [12.29, 8.9, 10.22], [13.05, 3.42, 8.56], [3.91, 12.78, 1.7], [8.5, 11.91, 6.57], [6.37, 5.66, 10.95], [7.5, 3.8, 8.41], [8.49, 5.99, 5.94], [7.37, 0.11, 3.35], [1.56, 7.38, 3.58], [5.79, 0.33, 8.57]], "Sn": [[9.89, 2.97, 9.44], [10.58, 13.18, 11.64], [10.27, 9.73, 8.69], [8.95, 10.37, 1.28], [5.15, 0.42, 11.75], [10.95, 5.48, 8.23], [8.27, 5.35, 12.89], [7.32, 1.05, 6.49], [8.08, 2.3, 13.13], [13.05, 8.89, 2.81], [5.26, 5.11, 1.82], [0.84, 0.83, 0.44], [11.75, 9.32, 12.83], [8.76, 6.82, 3.34], [5.7, 3.22, 10.18]]}}, "density": {"method": "The volume that VASP's r²SCAN+rVV10 gave after the learned potential's quench.", "known_error": "It was about 4% under the measured density in 32 chalcogenide glasses and films.", "g_per_cm3": 4.56}, "thermal_conductivity": {"method": "Calculated by the harmonic theory of Allen and Feldman, in r²SCAN+rVV10 without spin, by our plane-wave PAW DFT code. That relaxed the cell's atoms again at its volume, to 0.003 eV/Å, and found its force constants by perturbation theory, at 300 eV and Γ. They were interpolated to 4×4×4 wavevectors. The long-ranged forces of the Born charges are left out in this cell, where the filled and empty levels at that k-point, which may be a defect's, lie within 0.5 eV, and the levels there are smeared by 0.05 eV. A mode's diffusivity sums its couplings to the others by the heat flux, and we gave that sum's delta function a Gaussian's standard deviation of 0.54 meV, which is four spacings of the lower half of the modes. The modes have Bose–Einstein statistics, and the structure is frozen at every temperature. Anharmonicity, the long free paths of sound waves, any electrons' heat and a film's interfaces are left out.", "known_error": "It usually reads low, and it failed its check on changes. For about 35 chalcogenide glasses and films at room temperature, it gave a median of about 0.75 of the measured value, and 0.6 to 1.15 for eight in ten. Most bulk selenides read about 0.7, as did Ge₂Sb₂Te₅, the best-measured film, while one laboratory's films and two Te-rich glasses mostly read high. It followed the changes among bulk Ge–Ga–Se glasses, but among like tellurides it did worse than assuming none. Other temperatures are unchecked, and many such glasses soften or crystallise below 600 K.", "at_300_k_w_per_m_k": 0.26, "along_x_y_and_z_at_300_k_w_per_m_k": [0.275, 0.257, 0.248], "by_temperature_w_per_m_k": {"100 K": 0.216, "150 K": 0.24, "200 K": 0.251, "250 K": 0.257, "300 K": 0.26, "400 K": 0.263, "500 K": 0.265, "600 K": 0.266}}, "run_times": ["r²SCAN+rVV10 relaxation, perturbation theory and Allen–Feldman sums in our DFT code (100 atoms): 719 s on 16 vCPUs (AMD EPYC)."]}